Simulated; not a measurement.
{"formula": "Zr2TaRu5Si2", "space_group": "P4/mbm", "property": "Bader charges", "method": {"name": "r²SCAN, with Bader's analysis of the density", "program": "our DFT code", "known_error": "In our tests on over 100 crystals, our DFT code's and VASP's mean charges of an element differed by 0.01 e in the median, and by about 0.3 e at most, in perchlorates, where our DFT code's match a calculation with all the electrons."}, "notes": ["Sites are numbered by element in the order of the structure's list, and are given only where an element's atoms differ by 0.05 e or more.", "A Bader charge is not an oxidation state: in a salt it's usually smaller, and in an alloy it also counts how the atoms share the space.", "Our own script averages the atoms' charges, and gives any maximum of the density on a bond between two like atoms of a non-metal or metalloid to those atoms.", "Electrons between the atoms, as in an electride, count as an atom's unless the density has a maximum there.", "The values leave out spin–orbit coupling."], "values": {"mean_charges_e": {"Zr": 1.74, "Ta": 1.29, "Ru": -1.17, "Si": 0.54}, "charges_of_unlike_sites_e": {"Ru1": -1.23, "Ru2": -1.15}, "mean_basin_volumes_Å3": {"Zr": 13.2, "Ta": 13.8, "Ru": 18.7, "Si": 10.2}}, "structure": {"cell": {"a": 9.71, "c": 3.272}, "sites": [["Zr", "4g", 0.1734, 0.6734, 0], ["Ta", "2a", 0, 0, 0], ["Ru", "2c", 0, 0.5, 0.5], ["Ru", "8j", 0.0701, 0.2088, 0.5], ["Si", "4g", 0.3757, 0.8757, 0]], "relaxed_in": "r²SCAN", "starting_structure": "a calculated one from the Alexandria database"}, "ground_state": {"method": "r²SCAN", "program": "our DFT code", "energy_above_hull_meV_per_atom": 0, "magnetic_order": "none"}, "run_times": {"this_property": ["Our DFT code, r²SCAN single point with Bader charges (20 atoms, 288 k-points): 51 s on 16 vCPUs (Intel Xeon)."]}}